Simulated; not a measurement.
{"formula": "Ta5Cr4Rh", "space_group": "P4/mmm", "property": "Bader charges", "method": {"name": "r²SCAN, with Bader's analysis of the density", "program": "our DFT code", "known_error": "In our tests on over 100 crystals, our DFT code's and VASP's mean charges of an element differed by 0.01 e in the median, and by about 0.3 e at most, in perchlorates, where our DFT code's match a calculation with all the electrons."}, "notes": ["Sites are numbered by element in the order of the structure's list, and are given only where an element's atoms differ by 0.05 e or more.", "A Bader charge is not an oxidation state: in a salt it's usually smaller, and in an alloy it also counts how the atoms share the space.", "Our own script averages the atoms' charges, and gives any maximum of the density on a bond between two like atoms of a non-metal or metalloid to those atoms.", "Electrons between the atoms, as in an electride, count as an atom's unless the density has a maximum there.", "The values leave out spin–orbit coupling.", "The remaining notes are on the crystal's structure and ground state.", "r²SCAN puts the magnetic metals Cr, Fe and Co too low in energy beside many of their compounds, so one that has been made can seem unstable, most of all where that element is among its competing phases.", "r²SCAN can give a metal moments that are too large, or that the real one lacks, and can choose the wrong order."], "caution": "The crystal's structure or ground state is in some doubt; see the notes after the results.", "values": {"mean_charges_e": {"Ta": 0.49, "Cr": -0.29, "Rh": -1.26}, "charges_of_unlike_sites_e": {"Ta1": 0.3, "Ta2": 0.37, "Ta3": 0.7}, "mean_basin_volumes_Å3": {"Ta": 15.7, "Cr": 13.2, "Rh": 18.3}}, "structure": {"cell": {"a": 3.102, "c": 15.564}, "sites": [["Ta", "1a", 0, 0, 0], ["Ta", "2g", 0, 0, 0.1993], ["Ta", "2g", 0, 0, 0.3925], ["Cr", "2h", 0.5, 0.5, 0.0992], ["Cr", "2h", 0.5, 0.5, 0.3001], ["Rh", "1d", 0.5, 0.5, 0.5]], "relaxed_in": "r²SCAN", "starting_structure": "a calculated one from the Alexandria database"}, "ground_state": {"method": "r²SCAN", "program": "our DFT code", "energy_above_hull_meV_per_atom": 87, "magnetic_order": "ferromagnetic", "kind_of_order_is_decided_in_this_method": false}, "notes_on_the_results": {"notes": ["The remaining notes are on the crystal's structure and ground state.", "The magnetic order is undecided, since the lowest states are too close to rank with confidence."]}, "run_times": {"this_property": ["Our DFT code, r²SCAN single point with Bader charges (10 atoms, 576 k-points, spin-polarised): 2.0 min on 4 vCPUs (Intel Xeon)."]}}